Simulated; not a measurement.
{"formula": "Na2Cu2Si4O11·2H2O", "space_group": "P-1", "property": "electronic permittivity and Born charges", "method": {"name": "HSE06 perturbation theory, with the ions held, on the structure from r²SCAN, in its magnetic order", "program": "dft", "known_error": "In our tests of HSE06 on 15 magnetic insulators, beside four in which it gave no value or didn't finish, the electronic permittivity was typically 6% from the measured one, and no crystal's mean error was much over 10%, except in two compounds of Eu, whose values were 20 and 51% too high, but no tested crystal was molecular or hydrogen-bonded."}, "notes": ["The indices and the reflectance, at normal incidence, hold well below the gap and above the vibrations, and the polarisability is by Clausius and Mossotti's relation. A single permittivity is a mean over directions, and the single index and the reflectance follow from the mean electronic permittivity. The principal indices are listed lowest first, and the birefringence is their spread.", "Tensors have x along a and y in the plane of a and b, and a Born tensor is that of the atom at its site's listed position, with a row for each direction of the field. An element's sites are numbered in the structure's order.", "The remaining notes are on the crystal's structure and ground state.", "r²SCAN can choose the wrong magnetic order, or give one to a crystal that really has none."], "caution": "Some of these results are doubtful; see the notes after them.", "values": {"electronic_permittivity": 2.57, "refractive_index": 1.6, "principal_refractive_indices": [1.569, 1.618, 1.624], "birefringence": 0.055, "reflectance_below_the_gap": 0.054, "electronic_polarisability_Å3_per_formula_unit": 22.3, "electronic_permittivity_tensor": [[2.57, -0.01, -0.07], [-0.01, 2.63, -0.03], [-0.07, -0.03, 2.52]], "born_charges_e": [{"site": "Na", "mean": 1.09, "tensor": [[1.14, -0.01, 0.01], [-0.01, 1.16, 0.03], [-0.01, 0.01, 0.96]]}, {"site": "Cu", "mean": 1.93, "tensor": [[1.94, -0.08, -0.32], [-0.06, 2.32, -0.14], [-0.41, -0.15, 1.52]]}, {"site": "H1", "mean": 0.57, "tensor": [[0.44, -0.09, 0.2], [-0.09, 0.36, -0.13], [0.26, -0.11, 0.9]]}, {"site": "H2", "mean": 0.41, "tensor": [[0.31, 0.07, 0.08], [0.06, 0.46, 0.01], [0.08, 0.02, 0.47]]}, {"site": "Si1", "mean": 3.36, "tensor": [[3.4, 0.22, -0.24], [-0.03, 2.89, -0.05], [0.01, 0.1, 3.8]]}, {"site": "Si2", "mean": 3.29, "tensor": [[3.28, -0.03, -0.15], [0.18, 3.62, 0.27], [-0.08, 0.01, 2.98]]}, {"site": "O1", "mean": -1.93, "tensor": [[-1.18, 0.02, 0.34], [0.04, -1.1, -0.4], [0.17, -0.49, -3.5]]}, {"site": "O2", "mean": -1.69, "tensor": [[-1.6, -0.33, 0.2], [-0.24, -1.66, 0.48], [0.15, 0.49, -1.81]]}, {"site": "O3", "mean": -1.84, "tensor": [[-2.3, 0.51, 0.5], [0.49, -1.44, -0.1], [0.41, -0.11, -1.79]]}, {"site": "O4", "mean": -1.73, "tensor": [[-1.3, 0.13, 0.08], [0.03, -2.65, -0.49], [0.06, -0.33, -1.25]]}, {"site": "O5", "mean": -1.79, "tensor": [[-2.41, -0.58, -0.53], [-0.48, -1.48, -0.18], [-0.56, -0.19, -1.48]]}, {"site": "O6", "mean": -1.68, "tensor": [[-1.5, 0.17, 0.2], [0.13, -2.14, 0.44], [0.23, 0.45, -1.38]]}, {"site": "O7", "mean": -0.96, "tensor": [[-0.81, 0.03, -0.19], [0, -0.89, 0.06], [-0.23, 0.07, -1.17]]}]}, "structure": {"cell": {"a": 5.213, "b": 6.387, "c": 8.583, "alpha": 101.34, "beta": 94.08, "gamma": 102.82}, "sites": [["Na", "2i", 0.1418, 0.6375, 0.2992], ["Cu", "2i", 0.2976, 0.1145, 0.5707], ["H", "2i", 0.3422, 0.7511, 0.0031], ["H", "2i", 0.4139, 0.2878, 0.9074], ["Si", "2i", 0.0342, 0.1185, 0.1877], ["Si", "2i", 0.3846, 0.6625, 0.6678], ["O", "1a", 0, 0, 0], ["O", "2i", 0.01, 0.0487, 0.6962], ["O", "2i", 0.1813, 0.7274, 0.8006], ["O", "2i", 0.2643, 0.4103, 0.5864], ["O", "2i", 0.325, 0.2923, 0.2273], ["O", "2i", 0.3918, 0.8285, 0.5456], ["O", "2i", 0.4134, 0.7376, 0.1077]], "relaxed_in": "r²SCAN", "starting_structure": "a measured one from the Crystallography Open Database"}, "ground_state": {"method": "r²SCAN", "program": "dft", "energy_above_hull_meV_per_atom": 18, "magnetic_order": "antiferromagnetic"}, "notes_on_the_results": {"notes": ["The structure's stability wasn't tested in HSE06. In r²SCAN a vibration at Γ is imaginary, at 86i cm⁻¹.", "The remaining notes are on the crystal's structure and ground state.", "Without a U, the gap in r²SCAN of a compound with moments on an open d shell can be several times too narrow."]}, "run_times": {"this_property": ["HSE06 single point (50 atoms, 12 k-points, spin-polarised): 3.0 min on 16 vCPUs (Intel Xeon).", "HSE06 DFPT permittivity and Born charges with their ground state (50 atoms, 12 k-points, further k-points of its own for the field's response, spin-polarised): 19 min on 32 vCPUs (Intel Xeon).", "Together these used 11 vCPU-hours."]}}